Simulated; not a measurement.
{"formula": "Pb2NbO2(SeO3)2Cl", "space_group": "P2_1", "property": "an insulator's band gap by Slater's half-occupation idea, a semilocal stand-in for GW", "method": {"name": "the DFT-1/2 method, starting from the crystal as relaxed in r²SCAN", "program": "VASP 6.6.1; Quantum ESPRESSO 7.5 for the free atoms' tabulated potentials", "run_in": "PBEsol-1/2", "in_general": "Ferreira, Marques and Teles's method (2008) adds to PBEsol the change in an atom's potential on losing half an electron, cut off to give the widest gap. It is self-consistent, without spin–orbit coupling. Against Tran and Blaha's measured gaps (2017), ours average 0.3 eV too wide for 32 semiconductors (at worst 1.0), and too narrow for five wide-gap oxides (0.5), seven wide-gap halides (1.0), and copper(I) oxide and halides (0.9). Quantum ESPRESSO's atomic code gives that change in the potential, and VASP the levels. Our own scripts trim the change, add it to the PAW data, choose the shells and radii, and find the band edges.", "caveats": ["Its base functional and its rule for d shells were kept here partly because the alternatives overshot measured gaps further, and this crystal may have been among those compared."]}, "caution": "Some of these results are doubtful; see the notes after them.", "structure": {"cell": {"a": 8.656, "b": 5.429, "c": 10.803, "beta": 112.31}, "sites": [["Pb", "2a", 0.1837, 0, 0.202], ["Pb", "2a", 0.3122, 0.4523, 0.5213], ["Nb", "2a", 0.342, 0.4465, 0.9302], ["Se", "2a", 0.1142, 0.9479, 0.7932], ["Se", "2a", 0.483, 0.4443, 0.2715], ["Cl", "2a", 0.1421, 0.9306, 0.4523], ["O", "2a", 0.0918, 0.3998, 0.2654], ["O", "2a", 0.1262, 0.2184, 0.8807], ["O", "2a", 0.1759, 0.7344, 0.923], ["O", "2a", 0.3185, 0.3815, 0.1267], ["O", "2a", 0.3289, 0.505, 0.7648], ["O", "2a", 0.421, 0.6967, 0.3339], ["O", "2a", 0.4383, 0.2198, 0.3672], ["O", "2a", 0.4695, 0.1415, 0.9637]], "relaxed_in": "r²SCAN", "starting_structure": "a measured one from the Crystallography Open Database"}, "values": {"band_gap_in_PBEsol-1/2_in_eV": 3.68, "excess_of_the_least_direct_gap_over_the_band_gap_in_PBEsol-1/2_in_eV": 0.08}, "notes_on_the_results": {"notes": ["Band gap in PBEsol-1/2, by VASP, on the structure that r²SCAN gave: 3.68 eV, indirect, from a point near k = (0, 0.37, 0.5) to Γ. The least direct gap is 3.77 eV, at Γ. Here k is in the reciprocal axes of the conventional cell.", "In plain PBEsol, the valence top's projection on the atoms' orbitals is 56% O p, 17% Pb s and 15% Cl p. Cl 3p and Pb 6s each held at least a quarter of the top at a later stage, once another shell had been corrected. Half an electron was taken from each of O 2p, Cl 3p and Pb 6s.", "The radii were scanned on a coarser k-mesh, where plain PBEsol gives a gap of 2.40 eV. Each shell was scanned with the other kept shells corrected. With O 2p's potential cut off at 1.04, 1.22 and 1.42 Å, the gap is 3.48, 3.66 and 3.65 eV, against 2.57 without it, so 1.30 Å was taken, at the peak of a curve through those. With Cl 3p's potential cut off at 2.36 and 2.76 Å, the gap is 3.66 and 3.68 eV, against 2.89 without it, so 2.76 Å was taken, though that is the largest radius that was tried. With Pb 6s's potential cut off at 2.36 and 2.76 Å, the gap is 3.62 and 3.68 eV, against 3.28 without it, so 2.76 Å was taken, though that is the largest radius that was tried.", "With the correction, Se 4s holds 11% of the top on that mesh, short of the quarter from which a shell is corrected. Correcting it too would give 4.39 eV there, in place of 3.68. That threshold is only a convention, and a like crystal may fall on its other side.", "With the correction, the projection is 67% O p, 16% Se p and 11% Se s at the valence top, and 87% Nb d at the conduction bottom.", "Band gap in r²SCAN itself, by our DFT code in the ground state: 2.77 eV, indirect, from a point near k = (0, 0.38, 0.5) to Γ."]}, "run_times": {"this_calculation": ["VASP, PBEsol-1/2 ground state and band-edge search, with the coarser runs that choose the correction (28 atoms, 24 k-points): 30 min on 16 vCPUs (Intel Xeon)."]}}